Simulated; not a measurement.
{"formula": "BiIrS", "space_group": "P2_13", "property": "point defect", "of": {"defect": "Cl on S's site"}, "method": {"name": "r²SCAN supercell at one k-point, searched from several starting structures in PBEsol, corrected for its size, and set against HSE06's band edges", "program": "VASP 6.6.1, with our DFT code for the band edges and the permittivity, and pydefect 0.10.1 for the correction", "known_error": "Twenty donors' levels were 0.15 eV from measured ones on average, but the seven deeper than 0.1 eV were 0.4 off and the worst 1.4; formation energies were 0.5 eV off for Schottky and Frenkel pairs, nearly all in halides, and a like calculation of neutral oxygen vacancies was 0.8 eV off."}, "notes": ["Charges from +1 to −1 were calculated, in a supercell of 48 atoms whose images lie 10.7 Å apart. There, at one mean-value k-point, away from Γ, VASP relaxed eight defect structures with PBEsol, and then, with r²SCAN, the best at each charge that the defect held. A relaxation stops, often at its first step in the second functional, once it is predicted to gain under 4 meV more in the first or 8 meV in the second, and that gain is counted. One that runs out of steps may have up to 50 meV left. The size correction (after Kumagai and Oba) uses a static permittivity of 26.", "Cl₂ is taken as no richer than at 1000 K and 1 bar, and all else is at 0 K.", "Only the nearest neighbours are listed, so longer bonds may be left out.", "The remaining notes are on the crystal's structure and ground state.", "Without spin–orbit coupling, the gap in r²SCAN of a compound of Pb, Bi or Po can be far wider than the real one, as it is in PbTe and Bi₂Te₃.", "With spin–orbit coupling a gap in r²SCAN is usually too narrow, so it needn't be nearer the real one than the gap without."], "caution": "Some of these results are doubtful; see the notes after them.", "structure": {"cell": {"a": 6.185}, "sites": [["Bi", "4a", 0.3711, 0.3711, 0.3711], ["Ir", "4a", 0.0217, 0.0217, 0.0217], ["S", "4a", 0.6175, 0.6175, 0.6175]], "relaxed_in": "r²SCAN", "starting_structure": "a calculated one from the Materials Project"}, "values": {"host_band_gap_eV": 1.4, "stable_charges": [1, 0], "further_charges_may_be_stable": true, "transition_levels": [{"charges": "+1/0", "above_valence_band_eV": 1.39, "below_conduction_band_eV": 0.01, "kind": "shallow donor"}], "formation_energy_with_fermi_level_at_valence_band_top_eV": {"+1": 0.69, "0": 2.08}, "formation_energy_with_fermi_level_in_mid_gap_eV": 1.39, "growth_for_these_energies": {"favours_the_defect": "most", "chemical_potentials_from_elements_at_0_K_eV": {"Cl": -1.5, "S": -0.94}, "in_equilibrium_with": ["elemental Ir", "solid IrBi₂ from the Materials Project", "solid BiCl₃ from our own calculations"]}}, "ground_state": {"method": "r²SCAN", "program": "our DFT code", "energy_above_hull_meV_per_atom": 0, "magnetic_order": "none"}, "notes_on_the_results": {"notes": ["Aligned by the mean electrostatic potential, HSE06's valence-band top lies 0.31 eV below r²SCAN's, and its conduction-band bottom 0.14 eV above r²SCAN's, whose gap is 0.94 eV with the supercell's settings. These values leave out spin–orbit coupling, which narrows the ground state's gap by 0.18 eV. Unless it is said below, a deep level stays put while those edges move, so its depth changes by that edge's shift.", "The level (+1/0) is shallow: no deeper state of its electron was found by a search that began in PBEsol, and a hydrogen-like model with a calculated band mass of 0.54 free-electron masses binds it by roughly 0.011 eV.", "At a charge of +1, it has 3 Ir at 2.53 to 2.59 Å and 1 Bi at 2.79 Å, where S had 3 Ir at 2.46 Å and 1 Bi at 2.64 Å.", "This method can miss carriers that trap themselves on low-spin Co in its oxides, so it may miss one on Ir here, and a shallow level may in truth be deep. At a charge of −1 the extra electrons spread widely from each of the search's usual starting structures that settled in PBEsol, whose conduction band lies too low. So four distorted starting structures were relaxed again at a k-point where that band lies 0.07 eV higher. None gave a settled structure with those electrons localised in the gap. A DX centre isn't ruled out."]}, "run_times": {"this_property": ["Our DFT code, r²SCAN single point (12 atoms, 54 k-points): 10 s on 4 vCPUs (AMD EPYC).", "Our DFT code, HSE06 single point with band energies (12 atoms, 54 k-points, bands at 4 k-points): 89 s on 16 vCPUs (AMD EPYC).", "Our DFT code, r²SCAN single point with band energies (12 atoms, 5×5×5 k-mesh, bands at 4 k-points): 10 s on 4 vCPUs (AMD EPYC).", "Our DFT code, r²SCAN DFPT Γ-point phonons, permittivity and Born charges with their ground state (12 atoms, 5×5×5 k-mesh, further k-points of its own for the field's response): 46 s on 16 vCPUs (AMD EPYC).", "pydefect, finite-size charge corrections, 7 runs: 2 to 3 s each on 4 vCPUs (Intel Xeon), summing to 15 s.", "Its runs, timed or not, include those on the perfect crystal, and any on an element, but not those behind its hull of competing phases."]}}